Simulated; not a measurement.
{"formula": "BiIn2Se4", "space_group": "P4/nnc", "property": "point defect", "of": {"defect": "F on Se's site"}, "method": {"name": "r²SCAN+rVV10 supercell at one k-point, searched from several starting structures in PBEsol, corrected for its size, and set against HSE06's band edges", "program": "VASP 6.6.1, with our DFT code for the band edges and the permittivity, and pydefect 0.10.1 for the correction"}, "notes": ["Charges from +1 to −1 were calculated, in a supercell of 56 atoms whose images lie 11.1 Å apart. There, at one mean-value k-point, away from Γ, VASP relaxed eleven defect structures with PBEsol, and then, with r²SCAN+rVV10, the best at each charge that the defect held. A relaxation stops, often at its first step in the second functional, once it is predicted to gain under 4 meV more in the first or 8 meV in the second, and that gain is counted. One that runs out of steps may have up to 50 meV left. The size correction (after Kumagai and Oba) uses a static permittivity of 10.6 to 19.8 by axis.", "Only the nearest neighbours are listed, so longer bonds may be left out.", "The remaining notes are on the crystal's structure and ground state.", "Without spin–orbit coupling, the gap in r²SCAN+rVV10 of a compound of Pb, Bi or Po can be far wider than the real one, as it is in PbTe and Bi₂Te₃.", "With spin–orbit coupling a gap in r²SCAN+rVV10 is usually too narrow, so it needn't be nearer the real one than the gap without."], "caution": "The crystal's structure or ground state is in some doubt; see the notes after the results.", "structure": {"origin_choice": 2, "cell": {"a": 7.837, "c": 13.611}, "sites": [["Bi", "4e", 0.25, 0.25, 0.1322], ["In", "4c", 0.25, 0.75, 0.75], ["In", "4d", 0.25, 0.75, 0], ["Se", "16k", 0.064, 0.5789, 0.1257]], "relaxed_in": "r²SCAN+rVV10", "starting_structure": "a guess, made by putting other elements into another crystal's structure, and relaxing or resizing it with learned potentials"}, "values": {"host_band_gap_eV": 2.29, "stable_charges": [1, -1], "transition_levels": [{"charges": "+1/-1", "above_valence_band_eV": 1.45, "below_conduction_band_eV": 0.84}], "formation_energy_with_fermi_level_at_valence_band_top_eV": {"+1": -0.19, "-1": 2.71}, "formation_energy_with_fermi_level_in_mid_gap_eV": 0.95, "growth_for_these_energies": {"favours_the_defect": "most", "chemical_potentials_from_elements_at_0_K_eV": {"F": -3.57, "Se": -0.73}, "in_equilibrium_with": ["solid BiInSe (structure by analogy)", "solid InF₃ from the Materials Project"]}}, "ground_state": {"method": "r²SCAN+rVV10", "program": "our DFT code", "energy_above_hull_meV_per_atom": 0, "magnetic_order": "none"}, "notes_on_the_results": {"notes": ["Aligned by the mean electrostatic potential, HSE06's valence-band top lies 0.19 eV below r²SCAN+rVV10's, and its conduction-band bottom 0.16 eV above r²SCAN+rVV10's, whose gap is 1.94 eV with the supercell's settings. These values leave out spin–orbit coupling, which narrows the ground state's gap by 0.46 eV. Unless it is said below, a deep level stays put while those edges move, so its depth changes by that edge's shift.", "The level (+1/−1) takes more than one electron at once (negative U), and there the charge 0 lies 0.11 eV higher with its electron self-trapped (and its self-interaction taken out).", "At a charge of +1, it has 2 In at 2.21 Å and 1 Bi at 2.96 Å, where Se had 2 In at 2.61 Å and 1 Bi at 2.96 Å, and lies 1.0 Å off the site. At a charge of −1, it has 2 In at 2.12 to 2.78 Å and 1 Bi at 2.50 Å, where Se had 2 In at 2.61 Å and 1 Bi at 2.96 Å, and lies 1.3 Å off the site, and one In atom has moved 0.8 Å towards the defect's site.", "The following capture's numbers are only for information, and aren't settled, since one of its two states is never stable. At a charge of 0 the defect can capture a hole from the valence-band top, which frees 1.56 eV. The atoms then move, by 8.1 amu^½ Å in mass-weighted distance, and give 0.83 eV to phonons, so the emission peaks at 0.73 eV. Of that relaxation, 0.12 eV is the correction for the cell's size, mostly for the ions' polarisation beyond it. The motion and its forces are only those within the cell. By the forces that set off that motion, the phonons' mean energy is 17 meV, and so the Huang–Rhys factor is 48. That makes the band 0.28 eV wide at half its height in the cold, and 0.50 eV at 300 K. The two states' parabolas cross 0.16 eV up, which is the classical barrier to capture without light. Any error in HSE06's gap passes into these energies. This capture is at the level (+1/0), 1.56 eV above the valence-band top and 0.73 eV below the conduction-band bottom. That isn't among the levels above, since the state at a charge of 0 misses being stable by 0.11 eV where it comes nearest. In that state the electron traps itself. 38% of its orbital is on one In, with 36% in all on three Se and 6% on one F nearby. The In's bond to F, of 2.21 Å, lengthens by 0.24 Å, and its 3 bonds to Se, of 2.58 Å, lengthen by 0.17 Å. The In moves 0.49 Å relative to those neighbours.", "With the Fermi level at the valence-band top, the formation energy is 1.36 eV at a charge of 0. By these runs that charge is never stable.", "F₂ is taken as no richer than at 1000 K and 1 bar, and all else is at 0 K. With the Fermi level less than 0.19 eV above the valence-band top its energy is below zero, so it would form until it had pushed the Fermi level back.", "The remaining notes are on the crystal's structure and ground state.", "The ground state's band edges weren't searched for again with spin–orbit coupling, so its gap with that may be too wide."], "on_the_method": {"known_error": "Twenty donors' levels were 0.15 eV from measured ones on average, but the seven deeper than 0.1 eV were 0.4 off and the worst 1.4; formation energies were 0.5 eV off for Schottky and Frenkel pairs, nearly all in halides, and a like calculation of neutral oxygen vacancies was 0.8 eV off."}}, "run_times": {"this_property": ["Our DFT code, r²SCAN single point (28 atoms, 18 k-points): 26 s on 4 vCPUs (AMD EPYC).", "Our DFT code, r²SCAN single point (28 atoms, 75 k-points): 13 s on 16 vCPUs (AMD EPYC).", "Our DFT code, r²SCAN single point with band energies, 3 runs (28 atoms, 18 k-points): from 14 s (bands at 16 k-points) to 36 s (bands at 17 k-points) on 16 vCPUs (AMD EPYC), summing to 68 s.", "Our DFT code, HSE06 single point with band energies (28 atoms, 18 k-points, bands at 2 k-points): 4.2 min on 32 vCPUs (AMD EPYC).", "Our DFT code, r²SCAN single point with band energies (28 atoms, 32 k-points, bands at 4 k-points): 14 s on 16 vCPUs (AMD EPYC).", "Our DFT code, r²SCAN DFPT Γ-point phonons, permittivity and Born charges with their ground state (28 atoms, 16 k-points, further k-points of its own for the field's response): 2.0 min on 16 vCPUs (AMD EPYC).", "pydefect, finite-size charge corrections, 25 runs: 2 to 5 s each on 4 vCPUs, summing to 68 s.", "Its runs, timed or not, include those on the perfect crystal, and any on an element, but not those behind its hull of competing phases."]}}